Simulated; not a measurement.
{"formula": "ZnV2O6", "space_group": "Pbcn", "property": "point defect", "of": {"defect": "interstitial Zn"}, "method": {"name": "HSE06 supercell at one k-point, with the atoms held where r²SCAN left them after a search in PBEsol, and corrected for its size", "program": "VASP 6.6.1, with our DFT code for the band gap and the permittivities, and pydefect 0.10.1 for the correction", "known_error": "This sort of defect wasn't checked systematically, but donors' levels deeper than 0.1 eV were 0.3 eV from measured ones on average, and anion vacancies' 0.5 eV."}, "notes": ["Charges from +2 to 0 were calculated, in a supercell of 144 atoms whose images lie 11.1 Å apart. There, at one mean-value k-point, away from Γ, VASP relaxed six defect structures with PBEsol, and then, with r²SCAN, the best at each charge that the defect held. A relaxation stops, often at its first step in the second functional, once it is predicted to gain under 4 meV more in the first or 8 meV in the second, and that gain is counted. One that runs out of steps may have up to 50 meV left. The size correction (after Kumagai and Oba) uses a static permittivity of 22 to 34 by axis.", "Each charge's spin was chosen at a k-point that splits degenerate levels, and in PBEsol unless another came close there, so a higher one may be the true one. Only its likeliest places were calculated, so a lower one may have been missed. Only the nearest neighbours are listed, so longer bonds may be left out.", "In such a compound of V, HSE06's gap may be too wide as well as too narrow, and the levels' depths err with it.", "The remaining notes are on the crystal's structure and ground state.", "In our tests on thirteen oxides of pentavalent V, the gap in r²SCAN was from 13% narrower than the measured one to 30% wider, and more often wider."], "caution": "Some of these results are doubtful; see the notes after them.", "values": {"host_band_gap_eV": 3.51, "stable_charges": null, "transition_levels": [{"charges": "+2/+1", "above_valence_band_eV": 2.42, "below_conduction_band_eV": 1.09}, {"charges": "+1/0", "above_valence_band_eV": null, "below_conduction_band_eV": null}]}, "structure": {"cell": {"a": 13.515, "b": 5.589, "c": 4.778}, "sites": [["Zn", "4c", 0, 0.188, 0.25], ["V", "8d", 0.1627, 0.3158, 0.7464], ["O", "8d", 0.0837, 0.1247, 0.5988], ["O", "8d", 0.0984, 0.3997, 0.0516], ["O", "8d", 0.2467, 0.3644, 0.4046]], "relaxed_in": "r²SCAN", "starting_structure": "a calculated one from the Materials Cloud three-dimensional crystals database, as copied in the data set Massive Atomic Diversity"}, "ground_state": {"method": "r²SCAN", "program": "our DFT code", "energy_above_hull_meV_per_atom": 11, "magnetic_order": "none"}, "notes_on_the_results": {"notes": ["VASP then ran HSE06 on three of the defect's structures and on the perfect cell, with the atoms held. Those are the states that were stable in r²SCAN or might become so, and the hybrid hasn't tested any other charge. The valence-band top is the perfect cell's highest level, moved by r²SCAN's step from its k-point to the true top, and the gap of 3.5 eV is HSE06's by our DFT code.", "The study in r²SCAN has these doubts. A separate search, for the crystal's doping limits, found this defect lower, with a formation energy at the valence-band top of −3.09 eV at a charge of +3. So which charges are stable isn't settled, nor is any level or energy that this undercuts. By this method an electron also traps itself in the perfect crystal, by 0.35 eV, so no more than the rest of its depth binds it to the defect. The hybrid ran only on its structures, so a level beside a charge of +3 isn't settled here either.", "As the Fermi level rises through the gap, the defect's charge seems to go from +2 to +1, then 0. (+2/+1) lies 2.42 eV above the valence-band top and 1.09 eV below the conduction-band bottom. (+1/0) isn't settled: at a charge of 0, a further electron may well be held like the one before it, but this method can't show by how much. It isn't known whether the defect can turn negative.", "Counting from the valence-band top, the study from r²SCAN's energies, in the same gap, has (+2/+1) at 2.81 eV; (+1/0) not settled. That study's energy at a charge of +1 isn't plain r²SCAN's, whose self-interaction tends to spread a carrier. The trapped electron's energy is taken from its orbital, as calculated in the same structure without that carrier.", "At a charge of +2, it has 6 O at 1.97 to 2.07 Å. At a charge of +1, with one unpaired electron and 57% of the atoms' spin on one V, it has 6 O at 1.99 to 2.07 Å.", "At a charge of +1, HSE06 leaves a force of 1.4 eV/Å, net of any in the perfect cell, on an atom, so that state might gain up to some tenths of an eV by relaxing. With self-interaction taken out, the study in r²SCAN traps an electron 0.69 eV from the conduction-band bottom, at a charge of +1. Methods can differ by half an eV or more on such a carrier, even on one structure.", "The remaining notes are on the crystal's structure and ground state.", "Another structure of this formula, one from the Materials Project in space group C2/m, lies 6 meV per atom below the crystal."]}, "run_times": {"this_property": ["Our DFT code, r²SCAN single point (36 atoms, 24 k-points): 17 s on 4 vCPUs (AMD EPYC).", "Our DFT code, HSE06 single point with band energies (36 atoms, 24 k-points, bands at 6 k-points): 4.4 min on 16 vCPUs (AMD EPYC).", "Our DFT code, r²SCAN single point with band energies (36 atoms, 64 k-points, bands at 4 k-points): 8 s on 16 vCPUs (AMD EPYC).", "Our DFT code, r²SCAN DFPT Γ-point phonons, permittivity and Born charges with their ground state (36 atoms, 40 k-points, further k-points of its own for the field's response): 1.8 min on 16 vCPUs (AMD EPYC).", "pydefect, finite-size charge corrections, 16 runs: 2 to 7 s each on 4 vCPUs, summing to 52 s.", "Its runs, timed or not, include those on the perfect crystal, and the semilocal search for the defect's structures."]}}